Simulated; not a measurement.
{"formula": "Ba2ZnSbN", "space_group": "P2_1/m", "property": "Seebeck coefficient against doping and temperature", "of": {"carriers": "holes"}, "method": {"name": "Boltzmann equation at a constant relaxation time, on HSE06's bands with spin–orbit coupling, as our own script fitted them to its levels and r²SCAN's", "program": "The DFT code and BoltzTraP2 26.3.1", "known_error": "In our tests on 16 doped crystals with gaps under 1 eV in r²SCAN, it missed 66 measured coefficients by 20 μV/K in the median, and nine in ten by under 70. Our checks add no k-points between the lines that a note describes, so a value can occasionally be off by several times what they show, above all where many bands cross near an edge, as in a supercell."}, "notes": ["Each mass is that of one parabolic band with as many holes and the same conductivity or Seebeck coefficient. Those are of the holes alone, and count the undoped crystal's own among them.", "While one sign of carrier conducts, the coefficient depends on how the relaxation time changes with energy, and not on its length. The second set of values has scattering in proportion to the density of states, which in doped crystals missed measurements by more, nearly always falling short, and sometimes had the wrong sign.", "The highest power factor is sought among the dopings of 10¹⁷ to 10²¹ per cm³ that give the coefficient the carriers' own sign, and leave the Fermi level within 0.5 eV of the gap.", "Doping only moves the Fermi level in the static crystal's bands, which is crude at 10²¹ per cm³. Phonon drag and polarons are left out, and whether the crystal can be so doped or so heated isn't calculated.", "The remaining notes are on the crystal's structure and ground state.", "Without spin–orbit coupling, a narrow gap in r²SCAN+rVV10 of a compound of Sb, Te, Hg or Tl can be too wide as well as too narrow."], "caution": "Some of these results are doubtful; see the notes after them.", "structure": {"cell": {"a": 7.335, "b": 4.35, "c": 9.362, "beta": 108.84}, "sites": [["Ba", "2e", 0.1893, 0.25, 0.3709], ["Ba", "2e", 0.201, 0.25, 0.9654], ["Zn", "2e", 0.5541, 0.25, 0.7582], ["Sb", "2e", 0.6644, 0.25, 0.3005], ["N", "2e", 0.8281, 0.25, 0.831]], "relaxed_in": "r²SCAN+rVV10", "starting_structure": "a calculated one from the Alexandria database"}, "values": {"net_doping_per_cm3": [1e+18, 1e+19, 1e+20, 1e+21], "seebeck_coefficient_microvolt_per_K": {"300 K": [458, 265, 101, 13], "600 K": [546, 348, 161, 31], "900 K": [523, 392, 200, 48]}, "seebeck_coefficient_with_scattering_by_density_of_states_microvolt_per_K": {"300 K": [398, 208, 73, -6], "600 K": [498, 303, 128, -1], "900 K": [525, 353, 166, 8]}, "seebeck_coefficient_by_axis_microvolt_per_K": {"best conducting": {"300 K": [459, 266, 102, 14], "600 K": [548, 350, 163, 33], "900 K": [554, 395, 202, 51]}, "second": {"300 K": [454, 261, 97, -7], "600 K": [536, 338, 148, -16], "900 K": [427, 371, 176, -6]}, "third": {"300 K": [null, null, null, null], "600 K": [null, null, null, null], "900 K": [null, null, null, null]}}, "conductivity_over_relaxation_time_1e18_per_ohm_m_s": {"300 K": [0.1, 1.0, 9.3, 57], "600 K": [0.092, 0.92, 8.7, 56], "900 K": [0.099, 0.84, 8.1, 55]}, "conductivity_over_relaxation_time_by_axis_1e18_per_ohm_m_s": {"best conducting": {"300 K": [0.26, 2.6, 25, 160], "600 K": [0.24, 2.4, 23, 160], "900 K": [0.26, 2.3, 22, 160]}, "second": {"300 K": [0.035, 0.35, 3.1, 7.6], "600 K": [0.031, 0.3, 2.8, 8.1], "900 K": [0.032, 0.26, 2.4, 8.2]}, "third": {"300 K": [null, null, null, null], "600 K": [null, null, null, null], "900 K": [0.0056, null, null, null]}}, "undoped_seebeck_coefficient_microvolt_per_K": {"600 K": 407, "900 K": 282}, "undoped_seebeck_coefficient_with_scattering_by_density_of_states_microvolt_per_K": {"600 K": 725, "900 K": 506}, "undoped_seebeck_coefficient_by_axis_microvolt_per_K": {"best conducting": {"600 K": 655, "900 K": 450}, "second": {"600 K": -402, "900 K": -300}, "third": {"600 K": -201, "900 K": -210}}, "undoped_conductivity_over_relaxation_time_1e18_per_ohm_m_s": {"600 K": 0.0011, "900 K": 0.043}, "undoped_conductivity_over_relaxation_time_by_axis_1e18_per_ohm_m_s": {"best conducting": {"600 K": 0.0026, "900 K": 0.1}, "second": {"600 K": 0.00061, "900 K": 0.022}, "third": {"600 K": 0.00024, "900 K": 0.0083}}, "undoped_carriers_of_each_sign_per_cm3": {"600 K": 9100000000000000.0, "900 K": 3.7e+17}, "fermi_level_below_the_valence_band_top_eV": {"300 K": [-0.07, -0.01, 0.09, 0.45], "600 K": [-0.2, -0.08, 0.07, 0.44], "900 K": [-0.34, -0.17, 0.03, 0.43]}, "conductivity_mass_in_electron_masses": {"300 K": [0.28, 0.28, 0.3, 0.5], "600 K": [0.31, 0.31, 0.32, 0.5], "900 K": [0.33, 0.33, 0.35, 0.52]}, "seebeck_mass_in_electron_masses": {"300 K": [0.76, 0.77, 0.79, 0.44], "600 K": [0.75, 0.75, 0.73, 0.51], "900 K": [0.71, 0.71, 0.69, 0.54]}, "highest_power_factor_over_relaxation_time_1e10_W_per_m_K2_s": {"300 K": 10, "600 K": 23, "900 K": 33}, "doping_at_that_power_factor_per_cm3": {"300 K": 6e+19, "600 K": 1e+20, "900 K": 1e+20}, "seebeck_coefficient_at_that_power_factor_microvolt_per_K": {"300 K": 135, "600 K": 161, "900 K": 169}, "gap_of_these_bands_eV": 0.96}, "ground_state": {"method": "r²SCAN+rVV10", "program": "dft", "energy_above_hull_meV_per_atom": 0, "magnetic_order": "none"}, "notes_on_the_results": {"notes": ["The bands are r²SCAN's, corrected by a fit to HSE06's own levels at 46 k-points. Near the edges the fit misses a point that is left out of it by about 2 meV, on average.", "The bands have a gap of 0.96 eV, against a gap of 0.62 eV in r²SCAN with spin–orbit coupling. HSE06 was made self-consistent on a thin k-mesh, which can widen a narrow gap by about 0.05 eV.", "Within 0.3 eV of their top, the valence bands have maxima at Γ (one valley).", "The sums count the calculated bands' states within 1.2 eV of the band edges, with BoltzTraP2's limit on the Fermi function's argument (fd._FD_XMAX) set to 60. For the second set, our script finds the mean squared velocity at each energy in bins of 0.005 meV, on up to eight randomly shifted k-meshes.", "BoltzTraP2 interpolated the bands from 3,005 k-points that symmetry leaves distinct, and misses further points near the edges by about 1 meV. The crystal's lattice planes lie up to 8.9 Å apart, so each k-point near a band edge was put on a line of 16 across the zone, at right angles to those planes. As a check, the sums were repeated with lines of half as many, and with a Fourier series that is smoother from one line to the next, each time with other random shifts. That changes the given tables of Seebeck coefficients and conductivities by 5% or less, with a coefficient's size taken as at least 86 μV/K and at most 500. Any that it changes by over 5%, or doesn't give, is null, as is an axis's coefficient wherever its conductivity is. So is any mass or power factor that rests on one, or itself changes by over 10%, or whose best doping isn't settled. The values along an axis are null wherever it conducts under 2% as well as the best, since the fit's errors of a few meV can exceed the bands' own dispersion along it.", "The undoped crystal's own electrons and holes change the coefficient by 10 μV/K or more up to 10¹⁸ per cm³ at 900 K, and the second set's often at heavier doping and lower temperature too. Those values hang on the gap, and on giving electrons and holes the same relaxation time.", "The undoped values hang on the gap, and the coefficient above all on the assumption that electrons and holes have the same relaxation time. At 600 K they hold only for a perfect crystal, since a real one's defects can outnumber so few carriers. At 300 K so few carriers cross the gap that they aren't given.", "The values without an axis are for grains of all orientations side by side. In so low a symmetry the axes are the conductivity's principal ones, which are found anew at each doping and temperature. It can conduct under 5% as well along the second and along the third as it does at best, so the coefficient there is of little use, and a few carriers of the other sign can set it."]}, "run_times": {"this_property": ["r²SCAN single point, 2 runs (10 atoms): 12 s (36 k-points) and 23 s (140 k-points) on 4 vCPUs (AMD EPYC).", "r²SCAN single point with band energies (10 atoms, 96 k-points, bands at 119 k-points): 12 s on 16 vCPUs (AMD EPYC).", "r²SCAN single point with band energies (10 atoms, 96 k-points, bands at 31 k-points): 24 s on 4 vCPUs (AMD EPYC).", "r²SCAN+SOC single point with band energies, 8 runs (10 atoms, 72 k-points): from 15 s (bands at 6 k-points) to 97 s (bands at 127 k-points) on 16 vCPUs (Intel Xeon), summing to 7.5 min.", "Gaussian-process model of a hybrid's correction to the bands, 3 runs: 1 to 2 s each on 4 vCPUs (AMD EPYC), summing to 4 s.", "HSE06+SOC single point with band energies, 2 runs (10 atoms, 12 k-points, light settings): 2.1 min (bands at 18 k-points) and 2.8 min (bands at 22 k-points) on 16 vCPUs (Intel Xeon).", "r²SCAN+SOC single point with band energies, 17 runs (10 atoms, 72 k-points): from 40 s to 4.9 min (both of those: bands at 136 k-points) on 16 vCPUs (Intel Xeon), summing to 40 min.", "BoltzTraP2, band interpolation and Boltzmann transport, 2 runs (10 atoms, 8 bands): 98 s (2,070 irreducible k-points) and 2.7 min (3,005 irreducible k-points) on 16 vCPUs.", "BoltzTraP2, band interpolation and Boltzmann transport (10 atoms, 8 bands, 3,005 irreducible k-points): 83 s on 4 vCPUs (AMD EPYC).", "BoltzTraP2, band interpolation and search for valleys (10 atoms, 8 bands, 700 irreducible k-points): 51 s on 4 vCPUs (AMD EPYC).", "Together these used 16 vCPU-hours."]}}